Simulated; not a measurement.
{"formula": "Nb2TeO8", "space_group": "C2/m", "property": "elastic stiffness", "method": {"name": "r²SCAN, from the stresses under small strains with the atoms relaxed, at 0 K", "program": "dft", "known_error": "In our tests of r²SCAN on semiconductors and insulators without moments, the bulk modulus was typically 6% from the measured one (167 crystals), and the shear modulus 4%, mostly too high (57)."}, "notes": ["The values leave out spin–orbit coupling.", "The remaining notes are on the crystal's structure and ground state.", "The gap in r²SCAN is typically 20 to 30% too narrow, by our tests."], "caution": "Some of these results are doubtful; see the notes after them.", "structure": {"cell": {"a": 9.078, "b": 6.009, "c": 5.755, "beta": 96.58}, "sites": [["Nb", "4i", 0.3725, 0, 0.3023], ["Te", "2a", 0, 0, 0], ["O", "4i", 0.1589, 0, 0.2449], ["O", "4i", 0.3928, 0, 0.6188], ["O", "8j", 0.1013, 0.2223, 0.8427]], "relaxed_in": "r²SCAN", "starting_structure": "a calculated one from the Alexandria database"}, "values": {"bulk_modulus_GPa": null, "shear_modulus_GPa": null, "young_modulus_GPa": null, "poisson_ratio": null, "elastically_stable": null, "elastic_constants_GPa": null, "density_g_per_cm3": 4.7}, "ground_state": {"method": "r²SCAN", "program": "dft", "energy_above_hull_meV_per_atom": 65, "magnetic_order": "none"}, "notes_on_the_results": {"notes": ["A strain of about 1% moves atoms by up to 0.28 Å, too far for the stresses to be taken as linear in it, so there are no reliable elastic constants. The crystal is very soft along that motion, or unstable. Atoms of the site O3, counting that element's sites in the structure's order, move furthest, one of them roughly along [01−1], under the strain ε₂ = −1%, ε₄ = +1.5% (x along a and y in the plane of a and b).", "A linear fit to the stresses all the same gives, in GPa, C₁₁ = 170, C₁₂ = 8.2, C₁₃ = 39.2, C₂₂ = 155, C₂₃ = 36.6, C₃₃ = 38.5, C₄₄ = 18.3, C₅₅ = 63.3, C₆₆ = 19.1, C₁₅ = 52.2, C₂₅ = −18.7, C₃₅ = 34.3, C₄₆ = −21.2 (atoms relaxed under strains of about 1%, x along a and y in the plane of a and b). By those the crystal would be mechanically unstable, but such a fit can't show that it is. These numbers may be far off, and don't count as results."]}, "run_times": {"this_property": ["r²SCAN relaxation in a fixed cell for the elastic constants, 8 runs (11 atoms, 144 k-points): from 13 s (7 steps) to 22 s (9 steps) on 16 vCPUs (AMD EPYC), summing to 2.4 min."]}}